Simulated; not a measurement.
{"formula": "MgGa14Sn", "space_group": "Amm2", "property": "relaxed structure and formation energy", "method": {"name": "r²SCAN", "program": "dft", "known_error": "On alloys and other crystals with few anions or none in our tests, it missed measured formation enthalpies by 0.05 eV per atom and volumes by 1.5% on average. Its competing phases and elements may have used any of our builds. Put on one zero, their energies agreed within 0.13 meV per atom in nine of ten, but about one magnetic run in fifty ended in another state."}, "notes": ["DFT took every step of the relaxation. No distortion of lower symmetry was looked for, except any that an order of spins or orbitals brings, so the crystal may be unstable against one.", "The values with spin–orbit coupling rest on a further run, with no atom moved. All the others leave it out.", "The hull is built from a list of measured and predicted phases of these elements, in the same method. Most of those were relaxed by a learned potential and then loosely by DFT, which in a few left the potential's cell as it was.", "The states at the Fermi level are averaged over about 0.1 eV.", "A label such as Ga1 counts that element's sites, in the structure's order.", "The formation energy is relative to hcp Mg, α-Ga and grey Sn.", "Our list of phases has no other structure of this formula, so none was compared.", "r²SCAN puts grey tin, the reference for Sn, about 0.1 eV per atom too far below white tin, the metal (against the real difference in Mehl et al., arXiv:2010.07168). So a metal's formation energy can be about 0.1 eV too high for each Sn atom, as our fit to measured intermetallics also finds, with a wide scatter. That changes its energy above the hull only where elemental Sn is a competing phase."], "caution": "Some of these results are doubtful; see the notes after them.", "structure": {"cell": {"a": 7.796, "b": 8.183, "c": 9.671}, "sites": [["Mg", "2a", 0, 0, 0], ["Ga", "2b", 0.5, 0, -0.049], ["Ga", "2b", 0.5, 0, 0.5819], ["Ga", "4c", 0.3089, 0, 0.1869], ["Ga", "4c", 0.2488, 0, 0.7657], ["Ga", "4d", 0, 0.2191, 0.729], ["Ga", "4e", 0.5, 0.1955, 0.3498], ["Ga", "8f", 0.2418, 0.2777, 0.0295], ["Sn", "2a", 0, 0, 0.3881]], "relaxed_in": "r²SCAN", "before_relaxation": {"source": "a calculated one from the Alexandria database", "space_group": "Amm2", "cell": {"a": 8.248, "b": 8.196, "c": 9.227}, "sites": [["Mg", "2a", 0, 0, 0], ["Ga", "2b", 0.5, 0, 0.0001], ["Ga", "2b", 0.5, 0, 0.545], ["Ga", "4c", 0.2511, 0, 0.2422], ["Ga", "4c", 0.252, 0, 0.7627], ["Ga", "4d", 0, 0.2494, 0.748], ["Ga", "4e", 0.5, 0.2323, 0.2735], ["Ga", "8f", 0.2597, 0.2485, 0.007], ["Sn", "2a", 0, 0, 0.4952]]}}, "values": {"formation_energy_eV_per_atom": 0.101, "energy_above_hull_meV_per_atom": 131, "cohesive_energy_eV_per_atom": 2.69, "band_gap_eV": 0.0, "states_at_fermi_level_per_eV_per_atom": 0.38, "unenhanced_sommerfeld_coefficient_mJ_per_K2_per_mol_of_atoms": 0.89, "density_g_per_cm3": 6.02, "volume_Å3_per_atom": 19.28, "magnetic_order": "none", "formation_energy_with_spin_orbit_eV_per_atom": 0.101, "band_gap_with_spin_orbit_eV": 0.0, "states_at_fermi_level_with_spin_orbit_per_eV_per_atom": 0.38, "dimensions_of_bonding": 3, "is_polar": true, "nearest_neighbours_Å": {"Ga–Ga": 2.64, "Ga–Sn": 2.77, "Mg–Ga": 2.97}, "neighbours": {"Mg": "12 Ga at 2.97 to 3.19 Å", "Ga1": "10 Ga (6 at 2.65 to 2.72 and 4 at 3.13 Å)", "Ga2": "8 Ga (2 at 2.64 and 6 at 2.76 Å)", "Ga3": "6 Ga at 2.69 to 2.98 Å, 1 Mg at 3.01 Å and 1 Sn at 3.10 Å", "Ga4": "8 Ga at 2.64 to 3.27 Å and 1 Mg at 2.98 Å", "Ga5": "4 Ga (2 at 2.67 and 2 at 2.70 Å), 1 Sn at 2.77 Å and 2 Mg at 3.18 and 3.19 Å", "Ga6": "9 Ga (6 at 2.67 to 2.76 and 3 at 3.20 to 3.27 Å)", "Ga7": "6 Ga at 2.67 to 3.13 Å, 1 Sn at 2.95 Å and 1 Mg at 2.97 Å", "Sn": "8 Ga (2 at 2.77, 4 at 2.95 and 2 at 3.10 Å)"}, "shortest_distances_of_other_pairs_Å": {"Mg–Sn": 3.75}, "lowest_mixture_of_other_formulas": [{"formula": "Ga", "share_of_atoms": 0.719}, {"formula": "Mg2Ga5", "space_group": "I4/mmm", "share_of_atoms": 0.219, "formation_energy_eV_per_atom": -0.137, "structure_is_from": "the Materials Project"}, {"formula": "Sn", "share_of_atoms": 0.062}], "energy_above_that_mixture_meV_per_atom": 131, "lower_form_from_a_second_start": {"space_group": "Amm2", "cell": {"a": 8.155, "b": 8.526, "c": 8.866}, "sites": [["Mg", "2a", 0, 0, 0], ["Ga", "2b", 0.5, 0, -0.1261], ["Ga", "2b", 0.5, 0, 0.563], ["Ga", "4c", 0.3277, 0, 0.1338], ["Ga", "4c", 0.2244, 0, 0.725], ["Ga", "4d", 0, 0.2195, 0.7155], ["Ga", "4e", 0.5, 0.1853, 0.3208], ["Ga", "8f", 0.2365, 0.2675, -0.0099], ["Sn", "2a", 0, 0, 0.3708]]}}, "notes_on_the_results": {"notes": ["The crystal's relaxation moved far from the starting structure.", "Started from a learned potential's guess instead, DFT relaxes the crystal into another form, with space group Amm2 and 19.26 Å³ per atom, which is 6 meV per atom lower, and which the energy above the hull doesn't count.", "Neighbours in that form: Mg has 12 Ga at 2.92 to 3.14 Å and 1 Sn at 3.29 Å. Ga1 has 7 Ga at 2.61 to 2.76 Å [distorted pentagonal bipyramid]. Ga2 has 9 Ga (4 at 2.67, 1 at 2.76 and 4 at 2.99 Å). Ga3 has 6 Ga at 2.69 to 2.81 Å, 1 Mg at 2.92 Å and 1 Sn at 3.40 Å. Ga4 has 8 Ga (6 at 2.61 to 2.88 and 2 at 3.28 Å) and 1 Mg at 3.05 Å. Ga5 has 6 Ga (2 at 2.62, 2 at 2.78 and 2 at 3.13 Å), 1 Sn at 2.76 Å and 2 Mg at 3.06 and 3.14 Å. Ga6 has 6 Ga at 2.65 to 2.72 Å. Ga7 has 8 Ga at 2.65 to 3.30 Å, 1 Sn at 2.96 Å and 1 Mg at 2.99 Å. Sn has 8 Ga (2 at 2.76, 4 at 2.96 and 2 at 3.40 Å) and 1 Mg at 3.29 Å.", "The other values and the later notes are of the crystal, and not of that form.", "No moments survive from a start with parallel spins."]}, "run_times": {"relaxation_and_ground_state": ["The learned potential PET-MAD, first guess at the structure, which DFT may not use (16 atoms): 15 s on 4 vCPUs (Intel Xeon).", "r²SCAN single point, 4 runs (16 atoms): from 26 s (128 k-points, light settings) to 37 s (32 k-points, spin-polarised) on 4 vCPUs, summing to 2.1 min.", "r²SCAN single point, 4 runs (16 atoms): from 11 s (300 k-points) to 15 s (128 k-points, spin-polarised, light settings) on 16 vCPUs (AMD EPYC), summing to 55 s.", "r²SCAN relaxation, 6 runs (16 atoms): from 11 s (60 k-points, 2 steps) to 57 s (300 k-points, 8 steps) on 16 vCPUs, summing to 3.4 min.", "r²SCAN single point with band energies (16 atoms, 144 k-points, bands at 138 k-points): 14 s on 16 vCPUs (AMD EPYC).", "r²SCAN single point with density of states (16 atoms, 64 k-points, 512-point k-mesh for the density of states): 13 s on 16 vCPUs (AMD EPYC).", "r²SCAN+SOC single point with density of states (16 atoms, 64 k-points, 512-point k-mesh for the density of states): 58 s on 16 vCPUs (AMD EPYC).", "Together these used 1.7 vCPU-hours."]}}